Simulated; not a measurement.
{"fragment": "CH3CH2I", "formula": "C2H5I", "covered_by": "F*, 12 in the cell, or 11.6 a nm²", "face": "Ir(111)", "about": "Part of a network of reactions for the thermal atomic layer deposition of Ir on itself. The slab was cut from the crystal at rev-vdW-DF2's lattice (a = 3.859 Å), and is 11.1 Å thick, with its lowest 67% of atoms held. In rev-vdW-DF2's tests of this slab with Cl, CO and an adatom, a finer k-mesh than the energies' moved an energy of adsorption by up to 0.02 eV (1.0%), a wider cell (where the site was the same) by 0.05 eV (2.3%), and more held layers by 0.06 eV (2.9%), where the percentages are of those energies' mean size.", "method": "Plane-wave PAW DFT in our DFT code. rev-vdW-DF2 made the structures and vibrations, from starts that learned potentials proposed, and r²SCAN+rVV10, optB88-vdW and RPBE are single points on those structures. optB88-vdW is close kin to rev-vdW-DF2, so their agreement shows little. RPBE has no dispersion, so it binds large fragments too weakly, to the slab and to each other. A star marks what is adsorbed. Energies are electronic, with no zero-point energy unless they say so. PET-MAD ran with D3 dispersion. The slab is Ir96, with its lowest 64 atoms held, in a cell of 1.03 nm² by 30 Å, with a dipole correction. Its k-mesh is 2×2 shifted for structures and 3×3 shifted for energies, which are extrapolated from a Gaussian smearing of 0.2 eV. Each energy had a search for lower electronic states. rev-vdW-DF2's also tested for a magnet, and the other methods have spin only where it found one. In a bond or a structure the slab's atoms are marked (s) and the layer's (l), and z is from the slab's highest atom under the layer alone. Atoms count as bonded within 1.22 times the sum of their covalent radii plus 0.1 Å, and hollows of different stacking aren't told apart. Wavenumbers are with the slab held still, so by the reduced mass the stretch of a bond to one of its atoms is too low, by up to about half where that atom is much the lighter. The layer is held still too, so the stretch of a heavy atom's bond to one of its light atoms can be several times too low. The layer's copies are spectators, and whatever the equation names is added to them. Every structure has that same count, which stay whole on the slab but are arranged anew, and its energy is taken against the layer alone, as its own search arranged it, which needn't be the lowest way. What is added can squeeze the spectators into the rest of a small cell, which can cost more than on a wide face at this coverage. Only a metal atom that is added, bare or in a complex, may bond to spectators, and not if one of its ligands is their like. Any other bond to one counts as another species, and so as another step. Whether such a layer would form, or last at a process's temperature, isn't tested here.", "the_layer_alone_in_rev-vdW-DF2": {"copies_by_their_bonds": {"F to 1 Ir": 12}}, "known_errors": ["Against 9 binding energies of H, O and small molecules on Ru, Rh and Ir, derived from measurements, the mean absolute error was 0.33 eV (29% of the mean size) in rev-vdW-DF2, 0.49 (43%) in r²SCAN+rVV10, 0.33 (29%) in optB88-vdW and 0.29 (25%) in RPBE. In rev-vdW-DF2, all of them were too strong. RPBE's error is mostly that of NH₃ and two alkanes, which it binds too weakly or not at all. In rev-vdW-DF2, 7 differences between them of over 0.2 eV (0.61 on average) were 25% off, and 100% had the right sign. So rev-vdW-DF2 missed our pass mark (0.2 eV and 25%, with differences under 50% off and 85% right in sign). Trends between faces are barely tested. No measured case had a halogen, a precursor or a large ligand, or was on Mo or a compound.", "That check is of clean faces. Among spectators only two values were checked, water's binding among O on Ru and CO's barrier to burning among O on Rh (with 0.44 of a layer, against the measured 0.5), and the mean absolute error was 0.18 eV (20% of the mean size) in rev-vdW-DF2, 0.33 (37%) in r²SCAN+rVV10, 0.18 (21%) in optB88-vdW and 0.27 (30%) in RPBE. These are too few for a pass.", "A lower arrangement may exist. A fragment that is no step's reactant has seldom had such a start.", "Of 161 random states and tops on covered faces, a search twice as long from another seed found one lower by over 0.1 eV for 29 (18%), by 1.12 eV at most, and only a higher one for 25. It found one for 1 of the 2 that had none.", "In 14 random cases with no spin in the narrower cells, VASP's r²SCAN+rVV10 gave the saddles' heights over their two ends within 0.008 eV of this program's on average (1.0% of their mean size), and 0.04 eV at worst."], "search": "The learned potential PET-MAD relaxed 72 starts, and then 32 changes to the lowest. Another learned potential relaxed the lowest again. DFT relaxed 5 of the proposed structures.", "reaction": "CH3CH2I(g) → CH3CH2I*", "its_energy_eV": {"covered": {"rev-vdW-DF2": -2.38, "r²SCAN+rVV10": -2.72, "optB88-vdW": -2.46, "RPBE": -1.13, "range": "1.59 eV, 73% of their mean size (0.34 eV without RPBE)", "signs": "agree"}, "clean": {"rev-vdW-DF2": -1.17, "r²SCAN+rVV10": -1.42, "optB88-vdW": -1.13, "RPBE": -0.15}}, "rise_from_the_clean_face_eV": {"rev-vdW-DF2": -1.21, "r²SCAN+rVV10": -1.31, "optB88-vdW": -1.33, "RPBE": -0.98, "range": "0.35 eV, 29% of their mean size (0.12 eV without RPBE)", "signs": "agree"}, "in_rev-vdW-DF2": {"bonded": "I to 2 Ir", "bonded_on_the_clean_face": "I to 3 Ir", "bonds_to_the_slab_Å": {"I8–Ir(s)": [2.73, 2.73]}, "own_bonds_Å": {"C1–H2": 1.1, "C1–H3": 1.11, "C1–H4": 1.1, "C1–C5": 1.5, "C5–H6": 1.1, "C5–H7": 1.1, "C5–I8": 2.27}, "bader_charge_e": 0.71, "bader_charges_e": {"C1": 0.03, "H2": 0.07, "H3": 0.07, "H4": 0.02, "C5": -0.11, "H6": 0.1, "H7": 0.12, "I8": 0.41}, "work_function_eV": {"the_layer_alone": 8.29, "with_it": 6.46}, "wavenumbers_cm-1": "47 59 79 82 112 130 218 242 374 715 899 914 1039 1151 1192 1348 1370 1408 1435 2922 2946 3001 3044 3071", "to_the_nearest_spectators_Å": ["H7–F(l) 2.25", "H6–F(l) 2.40", "H6–F(l) 2.40"], "structure_Å": "C1 0.00 0.00 4.46; H2 -0.33 -1.01 4.18; H3 -0.89 0.53 4.85; H4 0.74 -0.05 5.28; C5 0.48 0.80 3.30; H6 -0.24 0.83 2.46; H7 0.91 1.79 3.49; I8 2.27 -0.23 2.35; Ir(s) 1.48 -1.32 -0.03; Ir(s) 2.82 0.99 -0.02; F(l) 1.48 3.29 1.92; F(l) -2.57 1.01 1.91; F(l) -1.18 -1.30 1.92"}, "run_times": ["a search for a fragment's layers with the learned potential PET-MAD (118 atoms): 2,085 s on 16 vCPUs (AMD EPYC).", "anneals by molecular dynamics, and relaxations with a learned potential, and not DFT (108 atoms): 127 s on one shared H100.", "relaxations with a learned potential, and not DFT, 2 runs (108 to 116 atoms): 1 to 2 s each on one shared H100.", "rev-vdW-DF2 relaxation of a slab in our DFT code, 9 runs (108 to 116 atoms): 71 to 517 s each on 16 vCPUs (AMD EPYC, Intel Xeon).", "rev-vdW-DF2 single point on a slab in our DFT code, with a search for lower electronic states, 5 runs (108 to 116 atoms): 86 to 1,253 s each on 16 vCPUs (AMD EPYC, Intel Xeon).", "a search for a fragment's poses with the learned potential PET-MAD (104 atoms): 431 s on 16 vCPUs (AMD EPYC).", "a search for a fragment's poses among spectators with the learned potential PET-MAD (116 atoms): 529 s on 16 vCPUs (AMD EPYC).", "r²SCAN+rVV10 single point on a slab in our DFT code, with a search for lower electronic states, 2 runs (108 to 116 atoms): 310 to 534 s each on 16 vCPUs (AMD EPYC, Intel Xeon).", "optB88-vdW single point on a slab in our DFT code, with a search for lower electronic states, 2 runs (108 to 116 atoms): 103 to 112 s each on 16 vCPUs (AMD EPYC).", "RPBE single point on a slab in our DFT code, with a search for lower electronic states, 2 runs (108 to 116 atoms): 83 to 163 s each on 16 vCPUs (AMD EPYC, Intel Xeon).", "rev-vdW-DF2 force constants of an adsorbate by finite differences in our DFT code, 2 runs (116 atoms): 791 to 972 s each on 16 vCPUs (AMD EPYC)."]}